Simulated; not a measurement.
{"material": "In₀.₂₅Al₀.₇₅N/GaN on GaN(0001)", "family": "junctions of wurtzite nitrides and oxides", "design": {"substrate": "GaN", "face": "0001", "first": "In0.25Al0.75N", "second": "GaN"}, "junction": "In₀.₂₅Al₀.₇₅N/GaN on GaN(0001)", "substrate": "GaN", "face": "0001", "method": "VASP 6.6.1, with our DFT code for larger cells. Each layer is strained to the substrate's lattice and relaxed in r²SCAN+rVV10. Its band edges are HSE06's, plus the shift that spin–orbit coupling gives the valence edge in r²SCAN. A superlattice of the two, relaxed in r²SCAN, lines them up. An alloy's conduction edge is the centre of its lowest unfolded valley. For the first layer, our DFT code then relaxed the small cell and several random ones of 256 atoms in r²SCAN+rVV10, under the same strain, and calculated their levels in HSE06. The random cells' mean edges take the place of the small cell's. They are lined up with that cell by the mean potential at their atoms. The two programs' energies are matched at the small cell's highest filled and lowest empty levels, and our DFT code's unfolded weights are scaled to match VASP's in the small cell. The superlattice, the spin–orbit shift and the structures that are shown are the small cell's.", "check_against_measurements": {"summary": "Against ten measured wurtzite junctions, all with GaN or ZnO as one side, changes in the barrier for holes were worse than predicting none. That comes from ScAlN on GaN, which missed a second-hand value (Jin et al., 2020, as quoted by Lonergan et al., 2026) by 0.79 eV. Our DFT code gives the same barrier within 0.01, and the cause is unchecked. Scandium was left out of these rules after that was seen. The other nine missed by 0.07 on average, where their measured barriers average only 0.11 and none is over 0.25, so they miss the bar too. Of four barriers for electrons, two came out at about half the measured value, and one at over twice it. Larger barriers are unchecked, and the gaps weren't scored.", "properties": {"barrier for electrons": {"bar": "missed, with only four measured junctions against the six needed, which were 0.18 eV off on barriers that average 0.33", "least_change_taken_as_resolved": "0.35 eV"}, "barrier for holes": {"bar": "missed, with an error in a change of 0.25 eV, or 0.09 without one junction with scandium, where predicting no change has 0.17 and the bar is half of that", "least_change_taken_as_resolved": "0.35 eV"}}, "failed": {"barrier for holes, counting one junction with scandium, which was then left out of the family": "an error in a change of 0.25 eV, against a bar of 0.09 and 0.17 for predicting no change"}}, "limits": "The atoms are at rest and the interfaces abrupt. Each layer is taken as coherent and uniform, whether or not it could be grown so. This method's gaps are mostly too small, by up to about 0.3 eV in cubic III–V compounds, 0.5 in cubic II–VI ones and 0.9 in ZnO, so it can close a narrow gap that is really open. On this polar face the layers' polarisation gives them fields. The barriers are the steps at the interfaces, without those. In the first layer, the small cell lines indium up in a chain, which tends to lift and split its top valence levels. That is why the edges are from larger cells. The splitting and the structures that are shown, the superlattice's too, have the chain, and aren't the random alloy's. The random cells' standard errors are only from the scatter between them, and their edges aren't known to have converged with their size. In the first layer, the highest level of some random cells is a tail state with little of Γ's weight, and their band itself lies lower. The line-up is the mean over two cuts of the alloy's cell, of which the first is shown. The check against measurements was made without the larger cells, so it doesn't test that step.", "definition": "A barrier is the step in energy that a carrier meets in passing from the first layer into the second, as the mean of the superlattice's two interfaces. For electrons it is the second layer's conduction edge less the first's, and for holes the first layer's valence edge less the second's.", "barriers_eV": {"HSE06": {"electrons": -0.03, "holes": -0.303}, "HSE06 with spin–orbit coupling": {"electrons": -0.03, "holes": -0.307}}, "alignment_as_calculated": "of type I, with both carriers in the second layer, though its smaller barrier is near enough to zero for the method's error to change the type", "fields_along_0001_in_the_superlattices_layers_MV_per_cm": [1.1, -0.6], "first_layer": {"material": "In0.25Al0.75N", "cell": "one special quasirandom structure of 32 atoms, and 12 random cells of 256 for its edges", "unstrained_a_by_Vegards_law_A": 3.212, "mean_strain_in_plane_percent": -0.93, "strain_along_growth_axis_percent": 0.93, "mean_tensile_stress_in_plane_GPa": -3.3, "mean_bond_lengths_A": {"Al–N": 1.905, "In–N": 2.1}, "band_gap_eV": {"HSE06": 3.557, "HSE06 with spin–orbit coupling": 3.56}, "standard_errors_of_the_random_cells_mean_eV": {"valence_edge": 0.025, "conduction_edge": 0.009, "gap": 0.03}, "small_cells_HSE06_valleys_above_its_own_conduction_edge_eV": {"Γ": [0.0], "U": [1.8, 1.79, 1.79], "K": [2.21], "M": [2.65, 2.62, 2.6]}, "small_cells_r2SCAN_splitting_of_top_two_valence_bands_by_strain_and_its_low_symmetry_eV": 0.212, "small_cells_own_highest_level_above_the_valence_edge_eV": 0.071, "structure_before_relaxing": {"cell_A": [[6.364, 0.0, 0.0], [-3.182, 5.511, 0.0], [0.0, 0.0, 10.37]], "symbols": ["In", "N", "Al", "N", "Al", "N", "Al", "N", "Al", "N", "In", "N", "Al", "N", "Al", "N", "Al", "N", "Al", "N", "In", "N", "Al", "N", "Al", "N", "Al", "N", "In", "N", "Al", "N"], "positions_A": [[0.0, 1.837, 1.296], [0.0, 1.837, 3.241], [1.591, 0.919, 3.889], [1.591, 0.919, 0.648], [0.0, 1.837, 6.481], [0.0, 1.837, 8.426], [1.591, 0.919, 9.074], [1.591, 0.919, 5.833], [-1.591, 4.593, 1.296], [-1.591, 4.593, 3.241], [0.0, 3.674, 3.889], [0.0, 3.674, 0.648], [-1.591, 4.593, 6.481], [-1.591, 4.593, 8.426], [0.0, 3.674, 9.074], [0.0, 3.674, 5.833], [3.182, 1.837, 1.296], [3.182, 1.837, 3.241], [4.773, 0.919, 3.889], [4.773, 0.919, 0.648], [3.182, 1.837, 6.481], [3.182, 1.837, 8.426], [4.773, 0.919, 9.074], [4.773, 0.919, 5.833], [1.591, 4.593, 1.296], [1.591, 4.593, 3.241], [3.182, 3.674, 3.889], [3.182, 3.674, 0.648], [1.591, 4.593, 6.481], [1.591, 4.593, 8.426], [3.182, 3.674, 9.074], [3.182, 3.674, 5.833]]}, "structure_after_relaxing": {"cell_A": [[6.364, 0.0, 0.0], [-3.182, 5.511, 0.0], [0.0, 0.0, 10.408]], "symbols": ["In", "N", "Al", "N", "Al", "N", "Al", "N", "Al", "N", "In", "N", "Al", "N", "Al", "N", "Al", "N", "Al", "N", "In", "N", "Al", "N", "Al", "N", "Al", "N", "In", "N", "Al", "N"], "positions_A": [[0.014, 1.835, 1.274], [0.015, 1.711, 3.361], [1.579, 0.891, 3.894], [1.717, 0.845, 0.571], [-0.004, 1.798, 6.531], [-0.014, 1.81, 8.501], [1.592, 0.897, 9.108], [1.482, 0.834, 5.826], [-1.594, 4.614, 1.245], [-1.696, 4.683, 3.125], [-0.018, 3.708, 3.943], [-0.018, 3.819, 0.591], [-1.616, 4.593, 6.532], [-1.632, 4.587, 8.469], [-0.03, 3.68, 9.098], [-0.114, 3.601, 6.071], [3.171, 1.817, 1.283], [3.17, 1.826, 3.239], [4.784, 0.911, 3.844], [4.645, 0.863, 0.628], [3.193, 1.857, 6.5], [3.18, 1.849, 8.637], [4.755, 0.915, 9.172], [4.905, 0.982, 5.718], [1.582, 4.607, 1.238], [1.694, 4.664, 3.147], [3.198, 3.702, 3.767], [3.186, 3.665, 0.696], [1.656, 4.598, 6.568], [1.603, 4.586, 8.69], [3.189, 3.671, 9.203], [3.339, 3.761, 5.649]]}}, "second_layer": {"material": "GaN", "cell": "four atoms", "unstrained_a_by_Vegards_law_A": 3.182, "mean_strain_in_plane_percent": 0.0, "strain_along_growth_axis_percent": -0.0, "mean_tensile_stress_in_plane_GPa": 0.0, "mean_bond_lengths_A": {"Ga–N": 1.947}, "band_gap_eV": {"HSE06": 3.224, "HSE06 with spin–orbit coupling": 3.223}, "HSE06_valleys_above_conduction_edge_eV": {"Γ": [-0.0], "U": [2.18, 2.18, 2.18], "K": [3.11], "M": [3.15, 3.15, 3.15]}, "r2SCAN_splitting_of_top_two_valence_bands_eV": 0.004, "structure_before_relaxing": {"cell_A": [[3.182, 0.0, 0.0], [-1.591, 2.756, 0.0], [0.0, 0.0, 5.181]], "symbols": ["Ga", "N", "Ga", "N"], "positions_A": [[0.0, 1.837, 1.295], [0.0, 1.837, 3.238], [1.591, 0.919, 3.886], [1.591, 0.919, 0.648]]}, "structure_after_relaxing": {"cell_A": [[3.182, 0.0, 0.0], [-1.591, 2.756, 0.0], [0.0, 0.0, 5.181]], "symbols": ["Ga", "N", "Ga", "N"], "positions_A": [[0.0, 1.837, 1.291], [0.0, 1.837, 3.243], [1.591, 0.919, 3.881], [1.591, 0.919, 0.652]]}}, "superlattice_before_relaxing": {"cell_A": [[6.364, 0.0, 0.0], [-3.182, 5.511, 0.0], [0.0, 0.0, 31.155]], "symbols": ["In", "N", "Al", "N", "Al", "N", "Al", "N", "Al", "N", "In", "N", "Al", "N", "Al", "N", "Al", "N", "Al", "N", "In", "N", "Al", "N", "Al", "N", "Al", "N", "In", "N", "Al", "N", "In", "N", "Al", "N", "Al", "N", "In", "N", "Al", "N", "Al", "N", "Al", "N", "Al", "N", "Ga", "N", "Ga", "N", "Ga", "N", "Ga", "N", "Ga", "N", "Ga", "N", "Ga", "N", "Ga", "N", "Ga", "N", "Ga", "N", "Ga", "N", "Ga", "N", "Ga", "N", "Ga", "N", "Ga", "N", "Ga", "N", "Ga", "N", "Ga", "N", "Ga", "N", "Ga", "N", "Ga", "N", "Ga", "N", "Ga", "N", "Ga", "N"], "positions_A": [[0.014, 1.835, 1.274], [0.015, 1.711, 3.361], [1.579, 0.891, 3.894], [1.717, 0.845, 0.571], [-0.004, 1.798, 6.531], [-0.014, 1.81, 8.501], [1.592, 0.897, 9.108], [1.482, 0.834, 5.826], [-1.594, 4.614, 1.245], [-1.696, 4.683, 3.125], [-0.018, 3.708, 3.943], [-0.018, 3.819, 0.591], [-1.616, 4.593, 6.532], [-1.632, 4.587, 8.469], [-0.03, 3.68, 9.098], [-0.114, 3.601, 6.071], [3.171, 1.817, 1.283], [3.17, 1.826, 3.239], [4.784, 0.911, 3.844], [4.645, 0.863, 0.628], [3.193, 1.857, 6.5], [3.18, 1.849, 8.637], [4.755, 0.915, 9.172], [4.905, 0.982, 5.718], [1.582, 4.607, 1.238], [1.694, 4.664, 3.147], [3.198, 3.702, 3.767], [3.186, 3.665, 0.696], [1.656, 4.598, 6.568], [1.603, 4.586, 8.69], [3.189, 3.671, 9.203], [3.339, 3.761, 5.649], [0.014, 1.835, 11.682], [0.015, 1.711, 13.769], [1.579, 0.891, 14.302], [1.717, 0.845, 10.98], [-1.594, 4.614, 11.653], [-1.696, 4.683, 13.533], [-0.018, 3.708, 14.351], [-0.018, 3.819, 10.999], [3.171, 1.817, 11.691], [3.17, 1.826, 13.647], [4.784, 0.911, 14.252], [4.645, 0.863, 11.036], [1.582, 4.607, 11.646], [1.694, 4.664, 13.555], [3.198, 3.702, 14.175], [3.186, 3.665, 11.104], [0.0, 1.837, 16.903], [-0.0, 1.837, 18.855], [1.591, 0.919, 19.493], [1.591, 0.919, 16.264], [0.0, 1.837, 22.084], [-0.0, 1.837, 24.036], [1.591, 0.919, 24.674], [1.591, 0.919, 21.445], [0.0, 1.837, 27.264], [-0.0, 1.837, 29.216], [1.591, 0.919, 29.855], [1.591, 0.919, 26.626], [-1.591, 4.593, 16.903], [-1.591, 4.593, 18.855], [-0.0, 3.674, 19.493], [0.0, 3.674, 16.264], [-1.591, 4.593, 22.084], [-1.591, 4.593, 24.036], [-0.0, 3.674, 24.674], [0.0, 3.674, 21.445], [-1.591, 4.593, 27.264], [-1.591, 4.593, 29.216], [-0.0, 3.674, 29.855], [0.0, 3.674, 26.626], [3.182, 1.837, 16.903], [3.182, 1.837, 18.855], [4.773, 0.919, 19.493], [4.773, 0.919, 16.264], [3.182, 1.837, 22.084], [3.182, 1.837, 24.036], [4.773, 0.919, 24.674], [4.773, 0.919, 21.445], [3.182, 1.837, 27.264], [3.182, 1.837, 29.216], [4.773, 0.919, 29.855], [4.773, 0.919, 26.626], [1.591, 4.593, 16.903], [1.591, 4.593, 18.855], [3.182, 3.674, 19.493], [3.182, 3.674, 16.264], [1.591, 4.593, 22.084], [1.591, 4.593, 24.036], [3.182, 3.674, 24.674], [3.182, 3.674, 21.445], [1.591, 4.593, 27.264], [1.591, 4.593, 29.216], [3.182, 3.674, 29.855], [3.182, 3.674, 26.626]]}, "superlattice_after_relaxing": {"cell_A": [[6.364, 0.0, 0.0], [-3.182, 5.511, 0.0], [0.0, 0.0, 31.155]], "symbols": ["In", "N", "Al", "N", "Al", "N", "Al", "N", "Al", "N", "In", "N", "Al", "N", "Al", "N", "Al", "N", "Al", "N", "In", "N", "Al", "N", "Al", "N", "Al", "N", "In", "N", "Al", "N", "In", "N", "Al", "N", "Al", "N", "In", "N", "Al", "N", "Al", "N", "Al", "N", "Al", "N", "Ga", "N", "Ga", "N", "Ga", "N", "Ga", "N", "Ga", "N", "Ga", "N", "Ga", "N", "Ga", "N", "Ga", "N", "Ga", "N", "Ga", "N", "Ga", "N", "Ga", "N", "Ga", "N", "Ga", "N", "Ga", "N", "Ga", "N", "Ga", "N", "Ga", "N", "Ga", "N", "Ga", "N", "Ga", "N", "Ga", "N", "Ga", "N"], "positions_A": [[0.018, 1.845, 1.269], [0.024, 1.723, 3.365], [1.587, 0.904, 3.901], [1.741, 0.869, 0.61], [0.002, 1.806, 6.542], [-0.014, 1.811, 8.513], [1.588, 0.896, 9.126], [1.486, 0.84, 5.835], [-1.583, 4.632, 1.254], [-1.689, 4.695, 3.136], [-0.009, 3.719, 3.947], [0.012, 3.846, 0.65], [-1.61, 4.599, 6.545], [-1.632, 4.587, 8.482], [-0.033, 3.678, 9.116], [-0.109, 3.607, 6.077], [3.188, 1.838, 1.301], [3.185, 1.842, 3.254], [4.798, 0.928, 3.863], [4.646, 0.868, 0.63], [3.196, 1.861, 6.515], [3.176, 1.847, 8.651], [4.754, 0.915, 9.181], [4.911, 0.99, 5.735], [1.605, 4.627, 1.272], [1.712, 4.681, 3.172], [3.211, 3.715, 3.79], [3.191, 3.682, 0.704], [1.659, 4.604, 6.581], [1.599, 4.585, 8.703], [3.188, 3.67, 9.213], [3.345, 3.766, 5.669], [-0.001, 1.823, 11.711], [-0.01, 1.69, 13.809], [1.589, 0.893, 14.291], [1.706, 0.839, 11.001], [-1.609, 4.605, 11.675], [-1.724, 4.667, 13.564], [-0.01, 3.71, 14.321], [-0.028, 3.81, 11.021], [3.168, 1.815, 11.692], [3.166, 1.824, 13.638], [4.75, 0.89, 14.28], [4.638, 0.859, 11.04], [1.581, 4.604, 11.648], [1.7, 4.662, 13.548], [3.169, 3.68, 14.214], [3.181, 3.66, 11.106], [-0.01, 1.783, 16.876], [-0.006, 1.804, 18.835], [1.588, 0.906, 19.478], [1.596, 0.885, 16.194], [-0.003, 1.832, 22.065], [-0.0, 1.839, 24.021], [1.588, 0.92, 24.664], [1.59, 0.912, 21.432], [0.002, 1.849, 27.273], [0.004, 1.856, 29.247], [1.622, 0.928, 29.832], [1.589, 0.929, 26.622], [-1.626, 4.58, 16.905], [-1.611, 4.581, 18.852], [-0.005, 3.654, 19.451], [-0.008, 3.657, 16.423], [-1.59, 4.585, 22.065], [-1.589, 4.594, 24.022], [-0.0, 3.674, 24.664], [-0.003, 3.665, 21.417], [-1.592, 4.599, 27.251], [-1.594, 4.601, 29.203], [0.007, 3.716, 29.852], [0.003, 3.681, 26.621], [3.174, 1.824, 16.848], [3.177, 1.826, 18.815], [4.765, 0.906, 19.479], [4.749, 0.885, 16.187], [3.178, 1.828, 22.077], [3.181, 1.836, 24.03], [4.776, 0.92, 24.663], [4.767, 0.912, 21.432], [3.186, 1.853, 27.241], [3.19, 1.865, 29.187], [4.754, 0.926, 29.842], [4.78, 0.928, 26.62], [1.611, 4.581, 16.905], [1.601, 4.581, 18.852], [3.177, 3.653, 19.492], [3.173, 3.66, 16.147], [1.583, 4.585, 22.065], [1.588, 4.594, 24.022], [3.182, 3.678, 24.654], [3.179, 3.663, 21.442], [1.598, 4.6, 27.252], [1.607, 4.603, 29.204], [3.188, 3.684, 29.872], [3.184, 3.686, 26.604]]}, "run_times": ["r²SCAN+rVV10 relaxation of the 32-atom cell in our DFT code (32 atoms): 13 s on 16 vCPUs (AMD EPYC).", "HSE06 levels of the 32-atom cell in our DFT code (32 atoms): 23 s on 16 vCPUs (AMD EPYC).", "r²SCAN+rVV10 relaxation of a random cell of 256 atoms in our DFT code, 12 runs (256 atoms): 140 to 280 s each on 32 vCPUs (AMD EPYC, Intel Xeon).", "HSE06 levels of a random cell of 256 atoms in our DFT code, 12 runs (256 atoms): 11 to 18 s each on one H200."]}